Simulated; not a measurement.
{"formula": "BiPO4", "space_group": "P2_1/m", "property": "quasiparticle band gap", "method": {"name": "G₀W₀ from r²SCAN, without phonons or spin–orbit coupling, but for the values that name the coupling", "program": "dft", "known_error": "In our tests on nine simple compounds of Tl, Pb or Bi, G₀W₀ from r²SCAN was 0.3 eV too wide on average with spin–orbit coupling."}, "notes": ["For the gap with spin–orbit coupling, each band edge is moved as the coupling moves it in r²SCAN.", "Excitons absorb light below this gap: by some tens of meV in a covalent semiconductor, by up to several tenths of an eV in an oxide, and by 1 to 4 eV where molecular ions or separate groups, such as NO₂⁻ or VO₄³⁻, hold them.", "The DFT code gives the quasiparticle levels, and our own scripts extrapolate them in plane waves and k-points and interpolate them onto a denser mesh of k-points.", "Coordinates of k are in the reciprocal axes of the conventional cell."], "caution": "The crystal's structure or ground state is in some doubt; see the notes after the results.", "values": {"band_gap_eV": 6.24, "gap_type": "indirect", "valence_top_at": "zone-boundary point k = (0, 0.5, 0.5)", "conduction_bottom_at": "zone-boundary point k = (0, 0, 0.5)", "least_direct_gap_eV": 6.49, "least_direct_gap_at": "zone-boundary point k = (0, 0, 0.5)", "numerical_error_eV": 0.1, "quasiparticle_weight_at_valence_top": 0.79, "quasiparticle_weight_at_conduction_bottom": 0.84, "gap_between_the_same_states_in_r²SCAN_eV": 4.54, "gap_between_the_same_states_with_bare_exchange_eV": 12.4, "band_gap_with_spin_orbit_eV": 5.59, "least_direct_gap_with_spin_orbit_eV": 5.72}, "measured": ["Measured: band gap 4.54 eV (powder, diffuse reflectance).", "Measured: optical gap 4.2 eV (from a Tauc plot for an indirect gap, at an unstated temperature, by diffuse reflectance, on a powder)."], "structure": {"cell": {"a": 4.729, "b": 7.105, "c": 4.883, "beta": 96.7}, "sites": [["Bi", "2e", 0.1627, 0.25, 0.1398], ["P", "2e", 0.6933, 0.25, 0.6259], ["O", "2e", 0.3675, 0.25, 0.605], ["O", "2e", 0.7639, 0.25, 0.324], ["O", "4f", 0.1741, 0.5801, 0.2094]], "relaxed_in": "r²SCAN", "starting_structure": "a calculated one from the Materials Project"}, "ground_state": {"method": "r²SCAN", "program": "dft", "energy_above_hull_meV_per_atom": 0, "band_gap_eV": 4.54, "band_gap_with_spin_orbit_eV": 3.89, "magnetic_order": "none"}, "notes_on_the_results": {"notes": ["On 48 k-points, with the screening and the empty bands cut off at 100 eV, G₀W₀'s gap is an unconverged 5.69 eV. Extrapolating the mesh, from 20 and 48 points, changes that by +0.02 eV. Extrapolating the basis, by runs with harder PAW files and cutoffs of up to 260 eV on a coarser mesh, and by a remainder that is fitted to higher cutoffs in small cells, changes it by +0.53 eV. The numerical error is about ±0.10 eV, mostly from the basis.", "The remaining notes are on the crystal's structure and ground state.", "The crystal's relaxation moved far from the starting structure."]}, "run_times": {"this_property": ["G₀W₀@r²SCAN quasiparticle energies with their ground state, 4 runs (12 atoms): from 9 s (4 k-points, 414 bands, 100 eV screening cutoff) to 24 s (4 k-points, 836 bands, 165 eV screening cutoff) on 4 vCPUs (AMD EPYC), summing to 69 s.", "G₀W₀@r²SCAN quasiparticle energies with their ground state, 2 runs (12 atoms): 21 s (48 k-points, 414 bands, 100 eV screening cutoff) and 26 s (4 k-points, 1,603 bands, 260 eV screening cutoff) on 16 vCPUs (AMD EPYC).", "r²SCAN single point with band energies, 2 runs (12 atoms, 60 k-points): 8 s (bands at 20 k-points) and 8 s (bands at 1 k-point) on 4 vCPUs (AMD EPYC).", "r²SCAN+SOC single point with band energies (12 atoms, 60 k-points, with a search for the band edges over many further k-points): 17 s on 16 vCPUs (AMD EPYC).", "Together these used 23 vCPU-minutes."]}}